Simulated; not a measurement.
{"property": "core-level binding energies and their shifts (XPS)", "surface": "bare monoclinic HfO₂(-111)", "species": "CoCp(CO)2 (dicarbonyl(cyclopentadienyl)cobalt), adsorbed whole. 2 of its O are each bonded to 1 Hf of the surface; 1 of its C is bonded to 1 O of the surface; its Co is bonded to 1 Hf of the surface.", "structure_from": "r²SCAN+rVV10 in our DFT code relaxed it, after a search with a learned potential. It's the lowest structure found in which the adsorbate stays whole, and its reactions, which may lead lower, weren't searched for. In that functional it lies at -1.62 eV from the clean slab and the free adsorbate.", "series": ["Core levels after adsorption of compounds of Co on bare monoclinic HfO₂(-111), changing the ligands", "Core levels after adsorption of CoCp(CO)2 on bare oxides, changing the oxide", "Core levels after adsorption of CoCp(CO)2 on monoclinic HfO₂(-111), changing how the surface is ended"], "slab": "The slab was cut from the bulk crystal, with 3 trilayers, of which the lowest is held. Its back is bare and relaxed. Here its cell has 74 O, 36 Hf, Co, 7 C and 5 H in all, on 1.31 nm², which makes 0.76 of the added species per nm².", "definition": "A binding energy is the energy that takes one electron out of that atom's core shell, with the other electrons relaxed and the nuclei held, as in the main line of an X-ray photoelectron spectrum (XPS). It counts from the clean face's vacuum level, with the substrate's own lines held where they are on the clean face, as spectra are aligned in practice. A measured spectrum counts from the sample's Fermi level, and so lies several eV lower, so it's the distances between the lines here, the substrate's included, that compare with one. A shift is this line less the other, so that a positive one is a higher binding energy. Its initial-state part is the change in the depth of the shell's Kohn–Sham level without a hole, and its final-state part is the rest, which is negative where the hole is better screened. Satellites, multiplets and vibrations are left out.", "method": "Plane-wave PAW DFT in VASP 6.6.1, in r²SCAN, HSE06 and PBEsol, all on that one structure, with a cutoff of 450 eV, real-space projectors, Gaussian smearing of 0.05 eV, the Γ point, and the Coulomb kernel cut off across the vacuum. The PAW files are O, Hf_sv_GW, Co, C and H. Each energy is the difference of two self-consistent total energies, with and without the hole (ΔSCF). The hole is spherical and has no spin, and the rest of the core is frozen. The runs have no spin. The electron leaves the slab. Our own classical correction turns the thin slab, with a hole in every cell, into a thick solid with one hole. It treats the hole as a charge in a layered dielectric (after Komsa and Pasquarello, Phys. Rev. Lett. 110, 095505, 2013), whose permittivity is the slab's own answer to a field in r²SCAN. With a hole the bands' fillings are held, with few or no empty bands, so VASP's warnings of too few bands and of their order are expected. The energy is minimised until a step gains under 3 meV, or for at most 16 steps (twice, if those still gain over 30), in PBEsol from the ground state's orbitals, and then in each other functional from the last one's. That aims at the state which grows out of the ground state, though where the hole pulls an empty level down, electrons can drift into it. Charges are Bader's, from critic2, and count the hole's own. They're only a rough guide to a shift, since a hole makes its atom's basin swell, and the border between two atoms of one element moves easily. So a species' gain of Bader electrons overstates what the hole draws from the slab, most of all where its atom is bonded to the surface. A bond here is a distance within about 0.4 Å of the sum of two covalent radii.", "scale": "The calculation gives only differences, so each functional is made to match one measured line of each element, which no shift depends on: Co 2p3/2 at 778.06 eV from the Fermi level in CoTe₂ (as given by Shelke et al., 2025), with HSE06 made to match r²SCAN on CoCp(CO)2 gas instead; O 1s at 539.9 eV in H2O gas (as given by Ozaki et al., 2016); C 1s at 290.84 eV in CH4 gas (as given by Wang and Chong, 2025); Hf 4f7/2 at 14.2 eV from the Fermi level in hafnium (as given by the X-Ray Data Booklet), with HSE06 made to match r²SCAN on HfCl4 gas instead. ", "known_errors": "Our lab check was on OH, water and small molecules on oxides, half of them on TiO₂. r²SCAN missed 14 measured shifts between two lines of one element in one sample by 0.30 eV on average, or 11% of their mean size (HSE06 by 0.31 eV and PBEsol by 0.29 eV), and by 1.1 at most, and had the right sign in 14 of the 14 of 0.2 eV or more. It missed 4 distances between lines of unlike elements by 0.34 eV on average, or 0.16% (HSE06 by 0.26 eV and PBEsol by 0.53 eV), and by 0.5 at most. That met our own marks. It had no case like this one, with such a species on this sort of substrate, so these values' errors may be larger. A transition metal's own line in a compound is less sure: r²SCAN missed 6 measured shifts of Ti, Cr, Fe and Co between gases by 0.45 eV on average, or 18% (HSE06 by 0.30 eV). The scale of Co and Hf is set in a metallic crystal, and carries over to other materials less well. On such scales r²SCAN's binding energies of gases were off from measurements by -0.1 to +0.1 eV for Sn, -1.2 to -0.3 eV for Ti, -1.1 to -0.3 eV for Cr, +0.3 to +0.4 eV for Fe and +0.2 to +0.9 eV for Co (at most 0.3%), and no other element was tested. A distance between such a line and another element's has that error too, and shifts between like compounds should be surer. On the molecules by which we chose the PAW files, r²SCAN's shifts differed on average from those of all-electron PySCF, whose whole core relaxes, by 0.04 eV for Co (5%; 2 molecules; 0.17 eV in the final-state part alone), 0.03 eV for O (2%; 8 molecules; 0.05 eV in the final-state part alone), 0.05 eV for C (1%; 10 molecules; 0.03 eV in the final-state part alone) and 0.04 eV for Hf (2%; 3 molecules; 0.25 eV in the final-state part alone). In tests on a few insulators and semiconductors, a line moved by 0.03 eV on average and 0.16 at most with the holes twice as far apart, at the same coverage (21 holes, in PBEsol); by 0.03 eV on average and 0.10 at most with a thicker slab (9 holes, in PBEsol); by 0.01 eV on average and 0.08 at most with a finer k-mesh (15 holes, in PBEsol); by 0.03 eV on average and 0.13 at most with a cutoff of 600 eV and exact projectors (9 holes, in r²SCAN). Between our thin slabs of one compound, the distance of the substrate's own lines from each other varies by up to about 0.4 eV (0.7 in SrTiO₃). No shift of a surface species from a free molecule was checked against measurements, and such a one also has the error of the face's vacuum level. The lines are for this coverage, and include the field of the species in the other cells. In three PBEsol tests outside metals, a quarter of the coverage moved a line by 0.14 to 0.37 eV, or 14 to 27% of the species' change to the vacuum level. A line also depends on its structure: bonds 0.02 Å shorter moved one molecule's Hf 4f by 0.22 eV.", "substrate": {"about": "Its own lines are of a hole on one atom near the clean slab's middle, which is only 4 Å under its outermost atoms, moved by their initial-state shifts to the mean of that element's atoms there.", "binding_energy_eV": {"Hf 4f7/2": {"r²SCAN": 21.57, "HSE06": 21.54, "PBEsol": 21.24}, "O 1s": {"r²SCAN": 535.48, "HSE06": 535.48, "PBEsol": 535.65}}, "standard_deviation_of_those_atoms'_levels_in_r²SCAN_eV": {"Hf": 0.1, "O": 0.33}, "electronic_permittivity_in_the_slab's_middle_in_r²SCAN": 4.5, "change_of_the_vacuum_level_from_the_clean_face's_in_r²SCAN_eV": -0.26}, "lines": [{"line": "Co 2p3/2", "atom": "Co1", "which_is": "Co in CoCp(CO)2, bonded to 7 C, and to Hf of the surface", "atoms_like_it_with_itself": 1, "bond_lengths_ang": {"C": "1.65 to 2.11", "surface Hf": [3.35]}, "height_over_the_clean_face's_outermost_heavy_atom_ang": 1.9, "binding_energy_eV": {"r²SCAN": 785.33, "HSE06": 785.37, "PBEsol": 785.24}, "shifts": [{"from": "free CoCp(CO)2's Co bonded to 7 C", "eV": {"r²SCAN": -1.14, "HSE06": -1.11, "PBEsol": -1.19}, "initial-state_part_in_r²SCAN_eV": 0.29, "final-state_part_in_r²SCAN_eV": -1.43}], "in_r²SCAN": {"bader_charge_without_and_with_the_hole_e": [0.52, 0.41], "species'_gain_of_bader_electrons_with_the_hole": 0.25, "correction_for_the_hole's_images_already_included_eV": 2.64}}, {"line": "O 1s", "atom": "O2", "which_is": "O in CoCp(CO)2, bonded to C, and to Hf of the surface", "atoms_like_it_with_itself": 1, "bond_lengths_ang": {"C": [1.29], "surface Hf": [2.13]}, "height_over_the_clean_face's_outermost_heavy_atom_ang": 1.2, "binding_energy_eV": {"r²SCAN": 536.25, "HSE06": 536.26, "PBEsol": 536.37}, "shifts": [{"from": "the substrate's own line", "eV": {"r²SCAN": 0.76, "HSE06": 0.77, "PBEsol": 0.72}, "initial-state_part_in_r²SCAN_eV": 0.23, "final-state_part_in_r²SCAN_eV": 0.53}, {"from": "free CoCp(CO)2's O bonded to C", "eV": {"r²SCAN": -2.77, "HSE06": -2.84, "PBEsol": -2.71}, "initial-state_part_in_r²SCAN_eV": -1.38, "final-state_part_in_r²SCAN_eV": -1.39}], "in_r²SCAN": {"bader_charge_without_and_with_the_hole_e": [-1.23, -0.74], "species'_gain_of_bader_electrons_with_the_hole": 0.29, "correction_for_the_hole's_images_already_included_eV": 2.58}}, {"line": "O 1s", "atom": "O3", "which_is": "O in CoCp(CO)2, bonded to C, and to Hf of the surface", "atoms_like_it_with_itself": 1, "bond_lengths_ang": {"C": [1.19], "surface Hf": [2.32]}, "height_over_the_clean_face's_outermost_heavy_atom_ang": 0.8, "binding_energy_eV": {"r²SCAN": 538.19, "HSE06": 538.17, "PBEsol": 538.21}, "shifts": [{"from": "the substrate's own line", "eV": {"r²SCAN": 2.71, "HSE06": 2.69, "PBEsol": 2.56}, "initial-state_part_in_r²SCAN_eV": 2.17, "final-state_part_in_r²SCAN_eV": 0.54}, {"from": "free CoCp(CO)2's O bonded to C", "eV": {"r²SCAN": -0.84, "HSE06": -0.94, "PBEsol": -0.88}, "initial-state_part_in_r²SCAN_eV": 0.54, "final-state_part_in_r²SCAN_eV": -1.38}], "in_r²SCAN": {"bader_charge_without_and_with_the_hole_e": [-1.27, -0.77], "species'_gain_of_bader_electrons_with_the_hole": 0.21, "correction_for_the_hole's_images_already_included_eV": 2.61}}, {"line": "C 1s", "atom": "C4", "which_is": "C in CoCp(CO)2, bonded to O and Co, and to O of the surface", "atoms_like_it_with_itself": 1, "bond_lengths_ang": {"O": [1.29], "Co": [1.85], "surface O": [1.34]}, "height_over_the_clean_face's_outermost_heavy_atom_ang": 1.1, "doubt": "Its energy was slow to settle, probably as electrons drifted into a level that the hole pulls down. So every functional's value may include some or all of that transfer, and a measured line may be split, or lie higher. ", "binding_energy_eV": {"r²SCAN": 292.12, "HSE06": 292.42, "PBEsol": 292.17}, "shifts": [{"from": "free CoCp(CO)2's C bonded to O and Co", "eV": {"r²SCAN": -0.71, "HSE06": -0.8, "PBEsol": -0.69}, "initial-state_part_in_r²SCAN_eV": 0.94, "final-state_part_in_r²SCAN_eV": -1.65}], "in_r²SCAN": {"bader_charge_without_and_with_the_hole_e": [1.28, 0.36], "species'_gain_of_bader_electrons_with_the_hole": 0.7, "correction_for_the_hole's_images_already_included_eV": 2.64}}, {"line": "C 1s", "atom": "C5", "which_is": "C in CoCp(CO)2, bonded to O and Co", "atoms_like_it_with_itself": 1, "bond_lengths_ang": {"O": [1.19], "Co": [1.65]}, "height_over_the_clean_face's_outermost_heavy_atom_ang": 1.3, "doubt": "Its energy was slow to settle, probably as electrons drifted into a level that the hole pulls down. So every functional's value may include some or all of that transfer, and a measured line may be split, or lie higher. ", "binding_energy_eV": {"r²SCAN": 291.58, "HSE06": 291.91, "PBEsol": 291.61}, "shifts": [{"from": "free CoCp(CO)2's C bonded to O and Co", "eV": {"r²SCAN": -1.25, "HSE06": -1.31, "PBEsol": -1.26}, "initial-state_part_in_r²SCAN_eV": 0.43, "final-state_part_in_r²SCAN_eV": -1.68}], "in_r²SCAN": {"bader_charge_without_and_with_the_hole_e": [0.8, 0.19], "species'_gain_of_bader_electrons_with_the_hole": 0.23, "correction_for_the_hole's_images_already_included_eV": 2.69}}, {"line": "C 1s", "atom": "C6", "which_is": "C in CoCp(CO)2, bonded to H, 2 C and Co", "atoms_like_it_with_itself": 5, "bond_lengths_ang": {"H": [1.08], "C": [1.41, 1.43], "Co": [2.08]}, "height_over_the_clean_face's_outermost_heavy_atom_ang": 3.7, "binding_energy_eV": {"r²SCAN": 289.74, "HSE06": 289.73, "PBEsol": 289.83}, "shifts": [{"from": "free CoCp(CO)2's C bonded to H, 2 C and Co", "eV": {"r²SCAN": -1.16, "HSE06": -1.14, "PBEsol": -1.18}, "initial-state_part_in_r²SCAN_eV": -0.05, "final-state_part_in_r²SCAN_eV": -1.11}], "in_r²SCAN": {"bader_charge_without_and_with_the_hole_e": [-0.15, -1.23], "species'_gain_of_bader_electrons_with_the_hole": 0.2, "range_of_the_like_atoms'_initial-state_shifts_from_this_one_eV": [-0.05, 0.09], "correction_for_the_hole's_images_already_included_eV": 2.82}}, {"line": "Hf 4f7/2", "atom": "Hf7", "which_is": "surface Hf bonded to 6 O, and to O of the species", "atoms_like_it_with_itself": 2, "bond_lengths_ang": {"O": [2.06, 2.09, 2.15, 2.15, 2.26, 2.34], "species O": [2.13]}, "height_over_the_clean_face's_outermost_heavy_atom_ang": -0.9, "doubt": "Its energy was slow to settle, probably as electrons drifted into a level that the hole pulls down. So every functional's value may include some or all of that transfer, and a measured line may be split, or lie higher. ", "binding_energy_eV": {"r²SCAN": 21.6, "HSE06": 21.61, "PBEsol": 21.27}, "shifts": [{"from": "the substrate's own line", "eV": {"r²SCAN": 0.03, "HSE06": 0.07, "PBEsol": 0.03}, "initial-state_part_in_r²SCAN_eV": 0.01, "final-state_part_in_r²SCAN_eV": 0.02}], "in_r²SCAN": {"bader_charge_without_and_with_the_hole_e": [2.65, 2.77], "correction_for_the_hole's_images_already_included_eV": 2.38}}, {"line": "O 1s", "atom": "O8", "which_is": "surface O bonded to 2 Hf, and to C of the species", "atoms_like_it_with_itself": 1, "bond_lengths_ang": {"Hf": [2.12, 2.34], "species C": [1.34]}, "height_over_the_clean_face's_outermost_heavy_atom_ang": 0.1, "binding_energy_eV": {"r²SCAN": 536.63, "HSE06": 536.63, "PBEsol": 536.75}, "shifts": [{"from": "the substrate's own line", "eV": {"r²SCAN": 1.15, "HSE06": 1.15, "PBEsol": 1.1}, "initial-state_part_in_r²SCAN_eV": 0.72, "final-state_part_in_r²SCAN_eV": 0.43}], "in_r²SCAN": {"bader_charge_without_and_with_the_hole_e": [-1.28, -0.77], "correction_for_the_hole's_images_already_included_eV": 2.5}}, {"line": "Hf 4f7/2", "atom": "Hf9", "which_is": "surface Hf bonded to 6 O, and to Co of the species", "atoms_like_it_with_itself": 1, "bond_lengths_ang": {"O": [2.05, 2.08, 2.11, 2.15, 2.16, 2.26], "species Co": [3.35]}, "height_over_the_clean_face's_outermost_heavy_atom_ang": -1.1, "doubt": "Its energy was slow to settle, probably as electrons drifted into a level that the hole pulls down. So every functional's value may include some or all of that transfer, and a measured line may be split, or lie higher. ", "binding_energy_eV": {"r²SCAN": 21.57, "HSE06": 21.58, "PBEsol": 21.25}, "shifts": [{"from": "the substrate's own line", "eV": {"r²SCAN": 0.0, "HSE06": 0.04, "PBEsol": 0.01}, "initial-state_part_in_r²SCAN_eV": 0.09, "final-state_part_in_r²SCAN_eV": -0.09}], "in_r²SCAN": {"bader_charge_without_and_with_the_hole_e": [2.61, 2.67], "correction_for_the_hole's_images_already_included_eV": 2.37}}], "agreement_of_the_functionals": {"shifts_whose_sign_they_agree_on": 9, "shifts_whose_sign_they_disagree_on": 0, "other_shifts_within_0.1_eV_of_zero_in_one_or_more": 2, "their_mean_span": "0.08 eV, or 7% of the shifts' mean size"}, "clean_face's_top_atoms'_binding_energies_in_r²SCAN_eV": ["O bonded to 2 Hf, 0.0 Å deep: 534.35", "Hf bonded to 6 O, 1.4 Å deep: 21.67", "O bonded to 3 Hf, 0.5 Å deep: 535.17", "Hf bonded to 7 O, 1.4 Å deep: 21.33", "O bonded to 4 Hf, 2.2 Å deep: 535.37", "O bonded to 3 Hf, 1.0 Å deep: 535.04", "O bonded to 3 Hf, 2.5 Å deep: 535.28"], "structure": {"about": "In Å, with z along the outward normal. The atoms with lines are numbered, and the rest of the species and the slab's nearest atoms follow.", "cell_ang": [[11.87, 0.0, 0.0], [-4.945, 11.033, 0.0], [0.0, 0.0, 24.0]], "atoms": ["Co1 0.00 0.00 0.00", "O2 -0.45 2.63 -0.74", "O3 2.22 -1.34 -1.16", "C4 0.32 1.60 -0.86", "C5 1.29 -0.78 -0.68", "C6 -0.87 0.75 1.74", "Hf7 -0.49 3.07 -2.83", "O8 1.22 1.83 -1.83", "Hf9 -0.98 -0.93 -3.07", "C -0.89 -1.48 1.16", "C -0.27 -0.51 2.01", "C -1.87 0.54 0.73", "C -1.90 -0.82 0.39", "H -0.62 -2.52 1.10", "H 0.54 -0.69 2.70", "H -0.60 1.69 2.17", "H -2.46 1.33 0.29", "H -2.57 -1.30 -0.31", "O -0.98 -1.35 -5.07", "O 0.61 2.25 -4.38", "O 0.99 -0.36 -3.42", "O 0.93 4.60 -2.82", "O -2.18 -2.52 -2.39", "Hf 2.31 1.18 -3.53", "O -2.23 3.12 -4.09", "O -1.58 1.10 -2.66", "O -1.53 4.90 -2.43", "O 0.25 -2.69 -2.88", "O -3.05 -0.52 -3.88", "Hf 2.17 -2.18 -3.33", "O -0.80 8.40 -2.59", "O 4.09 1.17 -2.42", "O -5.08 -1.60 -1.94", "O 3.24 3.15 -3.89", "O 3.41 -0.61 -4.09", "Hf -0.30 6.42 -3.12", "Hf -2.67 -0.45 -5.97", "Hf -4.01 -2.42 -3.39", "Hf -3.46 1.50 -3.42", "Hf -1.03 -4.36 -2.85", "Hf -3.40 4.99 -3.38", "Hf -6.60 -0.73 -2.83"]}, "run_times": ["the ground state of a slab in VASP, in PBEsol and then r²SCAN and then HSE06, with its answer to a field (123 atoms): 5,175 s on 16 vCPUs (AMD EPYC).", "a core hole of a slab in VASP, in PBEsol and then r²SCAN and then HSE06, 9 runs (123 atoms): 1,837 to 2,402 s each on 16 vCPUs (AMD EPYC, Intel Xeon)."]}